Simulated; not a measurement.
{"material": "amorphous Al₆₅P₂₄B₁₁ oxide", "nominal_atomic_percent": {"Al": 23.72, "B": 4.01, "O": 63.5, "P": 8.76}, "how_its_cells_were_made": "The learned potential PET-MAD-S 1.6 cooled 6 melts of about 100 atoms (starting temperature 3900 to 4400 K) at 110 to 120 K/ps, with its pressure corrected to DFT's, to 45% of their starting temperature, and then to 300 K in a few ps. VASP, in r²SCAN+rVV10 without spin, then relaxed each glass's atoms and volume at 0 K. Springs kept the hot anions from pairing. So fast a quench leaves more disorder than a real glass has, and the composition may really crystallise or unmix.", "cell": "Number 3 of 6. One cell's values scatter about the glass's.", "atoms_in_the_cell": {"Al": 23, "B": 4, "O": 63, "P": 9}, "structure": {"method": "A learned potential's quench, last relaxed in r²SCAN+rVV10 by our DFT code.", "cubic_cell_side_angstrom": 10.341, "positions_angstrom": {"Al": [[7.37, 1.57, 6.43], [6.53, 1.68, 3.18], [9.06, 9.9, 1.05], [7.95, 3.92, 1.29], [6.41, 9.18, 0.57], [9.86, 7.1, 7.63], [8.42, 3.6, 4.8], [10.02, 7.59, 2.79], [10.08, 2.32, 10.23], [3.18, 5.01, 3.54], [5.79, 10.21, 7.87], [5.05, 4.76, 10.13], [7.1, 1.88, 10.03], [5.24, 7.56, 8.47], [0.66, 1.97, 7.61], [1.94, 4.05, 9.17], [2.26, 9.08, 3.71], [1.77, 9.04, 0.87], [6.71, 4.63, 8.2], [0.71, 9.83, 8.87], [4.23, 1.55, 6.59], [3.98, 7.59, 6.17], [3.14, 1.23, 9.46]], "B": [[9.14, 3.87, 7.58], [8.15, 9.57, 3.63], [8.66, 9.38, 6.05], [1.8, 3.37, 1.66]], "O": [[2.0, 5.17, 4.81], [7.16, 0.04, 3.2], [3.02, 10.05, 2.24], [9.11, 8.48, 6.97], [1.22, 3.3, 0.36], [6.87, 2.48, 1.59], [9.17, 9.25, 2.71], [8.64, 3.0, 6.59], [9.12, 6.95, 9.19], [9.91, 1.25, 1.44], [5.78, 5.98, 8.93], [6.96, 1.22, 8.33], [3.11, 8.27, 4.94], [1.24, 0.06, 7.15], [0.09, 9.29, 0.15], [0.92, 2.01, 5.85], [4.27, 0.8, 8.22], [6.0, 4.16, 6.66], [6.05, 6.51, 3.54], [5.14, 0.06, 0.94], [2.17, 2.37, 8.5], [2.43, 7.55, 0.07], [4.59, 4.31, 4.41], [8.52, 2.97, 10.11], [9.36, 2.05, 3.85], [7.91, 5.55, 0.53], [1.29, 8.39, 2.44], [5.33, 8.42, 6.93], [6.17, 3.53, 9.53], [4.72, 1.42, 3.02], [7.94, 8.11, 0.67], [5.76, 0.77, 6.24], [4.23, 5.84, 6.3], [2.24, 10.12, 9.8], [0.37, 6.91, 4.25], [7.55, 4.49, 3.02], [3.08, 0.74, 5.57], [5.35, 5.38, 1.4], [7.61, 0.21, 0.35], [3.4, 7.39, 8.14], [8.39, 4.91, 7.95], [2.67, 4.28, 2.06], [7.05, 2.43, 4.73], [1.07, 10.12, 4.56], [5.88, 8.96, 9.24], [8.24, 8.92, 4.82], [8.61, 0.35, 6.33], [1.49, 5.76, 8.85], [10.23, 1.09, 8.97], [5.42, 7.91, 1.51], [8.4, 6.85, 3.14], [10.0, 6.78, 1.18], [1.03, 8.05, 8.31], [3.46, 1.76, 0.82], [9.99, 4.48, 4.62], [3.73, 6.58, 2.87], [0.3, 5.98, 6.52], [3.78, 3.27, 6.5], [7.67, 5.43, 5.18], [9.62, 3.64, 1.93], [0.05, 3.57, 8.14], [3.52, 4.43, 9.62], [1.29, 2.48, 2.66]], "P": [[1.57, 0.63, 5.72], [4.65, 4.41, 5.95], [0.55, 5.63, 5.04], [7.49, 5.85, 3.75], [5.12, 6.63, 2.25], [2.11, 7.13, 8.99], [8.74, 6.81, 0.31], [10.08, 2.35, 2.59], [4.12, 0.76, 1.8]]}}, "density": {"method": "The volume that VASP's r²SCAN+rVV10 gave after the learned potential's quench.", "known_error": "It was 4% from the measured density (root mean square) in 45 oxide glasses and dense films.", "g_per_cm3": 2.93}, "thermal_conductivity": {"method": "Calculated by the harmonic theory of Allen and Feldman, in r²SCAN+rVV10 without spin, by our plane-wave PAW DFT code. That relaxed the cell's atoms again at its volume, to 0.003 eV/Å, and found its force constants by perturbation theory, at 500 eV and Γ. They were interpolated to 4×4×4 wavevectors, with the long-ranged forces of the Born charges. A mode's diffusivity sums its couplings to the others by the heat flux, and we gave that sum's delta function a Gaussian's standard deviation of 1.6 meV, which is four spacings of the lower half of the modes. The modes have Bose–Einstein statistics, and the structure is frozen at every temperature. Anharmonicity, the long free paths of sound waves, any electrons' heat and a film's interfaces are left out.", "known_error": "It usually reads low, and it failed its check on films. For about 55 bulk oxide glasses at room temperature, it gave a median 0.8 of the measured value, and 0.65 to 1.1 for eight in ten. About a quarter of those were measured as diffusivities, which we multiplied by our own heat capacities. For 19 oxide and nitride films the median was 0.8 too, but that range was 0.5 to 1.6, and it predicted the changes between one laboratory's films no better than assuming none. In–Zn and In–Ga–Zn oxides read 0.45 to 0.75, and no oxide of Hf or Zr could be checked. Other temperatures are nearly unchecked, and the cold values can be much lower still, as Si₃N₄'s was at 100 K.", "at_300_k_w_per_m_k": 1.08, "along_x_y_and_z_at_300_k_w_per_m_k": [1.03, 1.11, 1.11], "by_temperature_w_per_m_k": {"100 K": 0.475, "150 K": 0.703, "200 K": 0.87, "250 K": 0.993, "300 K": 1.08, "400 K": 1.2, "500 K": 1.27, "600 K": 1.32}}, "dielectric_response": {"method": "Perturbation theory in r²SCAN+rVV10 by our DFT code, on a shifted 2×2×2 mesh, with the ions' part from the harmonic modes at Γ. One soft mode can dominate that part in a cell.", "known_error": "These weren't themselves checked against measurements. In 356 oxide cells both constants were a median 2% above those of a method in VASP, whose static constant erred by about 25% against measured oxides. That one was 1.6 to 1.8 times too high for five of nine films with much La or Zr, and only 0.4 to 0.6 of the four highest measured constants, those of Nb₂O₅, SrTa₂O₆, LaLuO₃ and a bismuth borate.", "electronic_dielectric_constant": 2.62, "static_dielectric_constant": 7.17, "mean_born_charges_e": {"Al": 2.86, "B": 2.28, "O": -1.69, "P": 3.52}}, "run_times": ["r²SCAN+rVV10 relaxation, perturbation theory with a field and Allen–Feldman sums in our DFT code (99 atoms): 335 s on 16 vCPUs (AMD EPYC)."]}